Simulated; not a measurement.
{"formula": "La2ZrN2Te2", "space_group": "I4/mmm", "property": "relaxed structure and formation energy", "method": {"name": "r²SCAN", "program": "dft", "known_error": "On compounds other than oxides and halides in our tests, it missed measured formation enthalpies by 0.06 eV per atom and volumes by 1.6% on average. Its competing phases and elements may have used any of our builds. Put on one zero, their energies agreed within 0.13 meV per atom in nine of ten, but about one magnetic run in fifty ended in another state."}, "notes": ["A learned potential took the relaxation's first steps, and DFT finished it. No distortion of lower symmetry was looked for, except any that an order of spins or orbitals brings, so the crystal may be unstable against one.", "The values with spin–orbit coupling rest on a further run, with no atom moved. All the others leave it out.", "The hull is built from a list of measured and predicted phases of these elements, in the same method. Most of those were relaxed by a learned potential and then loosely by DFT, which in a few left the potential's cell as it was.", "In our tests the cohesive energies of 22 transition metals missed by 0.4 eV per atom on average, and a compound carries its elements' errors in proportion.", "Our list of phases has no other structure of this formula, so none was compared.", "With spin–orbit coupling a gap in r²SCAN is usually too narrow, so it needn't be nearer the real one than the gap without."], "caution": "Some of these results are doubtful; see the notes after them.", "structure": {"cell": {"a": 4.347, "c": 17.021}, "sites": [["La", "4e", 0, 0, 0.3983], ["Zr", "2a", 0, 0, 0], ["N", "4c", 0, 0.5, 0], ["Te", "4e", 0, 0, 0.1768]], "relaxed_in": "r²SCAN", "before_relaxation": {"source": "a calculated one from the Alexandria database", "space_group": "I4/mmm", "cell": {"a": 4.364, "c": 16.883}, "sites": [["La", "4e", 0, 0, 0.3979], ["Zr", "2a", 0, 0, 0], ["N", "4c", 0, 0.5, 0], ["Te", "4e", 0, 0, 0.1787]]}}, "values": {"formation_energy_eV_per_atom": -1.795, "energy_above_hull_meV_per_atom": 75, "cohesive_energy_eV_per_atom": 5.75, "band_gap_eV": 0.74, "gap_is_direct": true, "least_direct_gap_eV": 0.74, "density_g_per_cm3": 6.73, "volume_Å3_per_atom": 22.98, "magnetic_order": "none", "formation_energy_with_spin_orbit_eV_per_atom": -1.792, "band_gap_with_spin_orbit_eV": 0.54, "least_direct_gap_with_spin_orbit_eV": 0.54, "dimensions_of_bonding": 3, "is_polar": false, "nearest_neighbours_Å": {"Zr–N": 2.17, "La–N": 2.78, "Zr–Te": 3.01}, "neighbours": {"La": "4 N at 2.78 Å, 5 Te (4 at 3.33 and 1 at 3.77 Å), 1 La at 3.46 Å and 4 Zr at 3.53 Å", "Zr": "4 N at 2.17 Å and 2 Te at 3.01 Å [ZrN₄Te₂ octahedron]", "N": "2 Zr at 2.17 Å (180° apart) and 4 La at 2.78 Å", "Te": "1 Zr at 3.01 Å and 5 La (4 at 3.33 and 1 at 3.77 Å)"}, "lowest_mixture_of_other_formulas": [{"formula": "La4N2Te3", "space_group": "Pnma", "share_of_atoms": 0.429, "formation_energy_eV_per_atom": -1.913, "structure_is_from": "the Materials Project"}, {"formula": "Zr3N4", "space_group": "Pnma", "share_of_atoms": 0.333, "formation_energy_eV_per_atom": -1.806, "structure_is_from": "the Materials Project"}, {"formula": "La2Te3", "space_group": "Pnma", "share_of_atoms": 0.238, "formation_energy_eV_per_atom": -1.886, "structure_is_by_analogy": true}], "energy_above_that_mixture_meV_per_atom": 75}, "notes_on_the_results": {"notes": ["Through its 4 N and 5 Te, La shares faces with 5 La and 4 Zr, edges with 4 La, and corners with 8 La and 1 Zr. Through its 4 N and 2 Te, Zr shares faces with 8 La, and corners with 2 La and 4 Zr (Zr–N–Zr 180°).", "The strongest bonds, judged by their lengths, form a three-dimensional network, which would be layers without the La–Te bonds of 3.77 Å or more.", "The formation energy is relative to double hcp La, ω-Zr (lower in r²SCAN than its usual form), N₂ molecules and trigonal Te.", "No moments survive from a start with parallel spins.", "The band gap is direct, at Γ.", "Without spin–orbit coupling, a narrow gap in r²SCAN of a compound of Sb, Te, Hg or Tl can be too wide as well as too narrow."]}, "run_times": {"relaxation_and_ground_state": ["The learned potential PET-MAD, first guess at the structure, which DFT may not use (7 atoms): 20 s on 4 vCPUs (Intel Xeon).", "r²SCAN single point, 4 runs (7 atoms): from 6 s (64 k-points) to 9 s (243 k-points) on 4 vCPUs (AMD EPYC), summing to 33 s.", "r²SCAN relaxation (7 atoms, 147 k-points, 5 steps): 14 s on 4 vCPUs (AMD EPYC).", "r²SCAN single point with band energies, 2 runs (7 atoms, 147 k-points): 8 s (bands at 3 k-points) and 12 s (bands at 87 k-points) on 4 vCPUs (AMD EPYC).", "r²SCAN+SOC single point with band energies (7 atoms, 64 k-points, bands at 7 k-points): 13 s on 4 vCPUs (AMD EPYC).", "r²SCAN+SOC single point with band energies (7 atoms, 64 k-points, with a search for the band edges over many further k-points): 10 s on 16 vCPUs (AMD EPYC).", "Together these used 9.3 vCPU-minutes."]}}